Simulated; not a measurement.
{"material": "amorphous SiO₂/largely crystalline HfO₂ with an oxide layer of Ho, at 10.9×10¹⁴ cations/cm²", "family": "thinner and thicker dipole layers between amorphous silica and largely crystalline hafnia", "design": {"dopant": "Ho", "codopant": null, "share": 50, "cations": 12}, "added_cations_1e14_per_cm2": {"Ho": 10.88}, "method": "Learned potentials made this structure. NEP89 quenched the two films, and PET-MAD relaxed them, and then, with every mass set to 25 u, melted the middle of the stack at 5000 K, held it at 3200 K for 4.5 ps, cooled it to 1400 K in 9 ps and then to 100 K, and relaxed it. r²SCAN in our DFT code at 500 eV (PAW, Γ point, dipole correction) then relaxed it for up to 12 steps, towards 0.12 eV/Å. Atoms tagged 0 stayed where the potentials put them, and those tagged 2 moved as one body. The undoped stacks' and crystalline oxides' values were calculated beforehand in our DFT code, with the same PAW files. A threshold shift is the vacuum step of a blank, which is the same stack with a layer of HfO₂, less this stack's. The learned potential is poor for open 4f shells, so it melted Y in place of Ho, and only the DFT relaxation tells the two apart. There Ho is trivalent, with its 4f electrons held in the core, so their levels are left out of the gap. The blank's layer has as many cations as this one. What HSE06 adds to the blank is taken from a blank with eight. No cell was tested for whether bonds still join the silica to the hafnia.", "check_against_measurements": "At this dose the method failed its check. With La, Al and Y, mean shifts from the blank were 0.37 V off, where predicting no shift gives 0.29, though the three came out in the measured order. From the stack with no layer, which wasn't the check's zero, they were 0.20 V off. The measured values were interpolated or scaled from other doses, and the other elements and quantities are unchecked at this one. No measured shift was compared for Ho.", "limits": "There is no silicon channel, gate metal or fixed charge, and the layer was put at the interface by hand. The potentials have no explicit long-range electrostatics. PET-MAD's energies favour large dipoles more than r²SCAN's do, so it probably exaggerates differences between layers. The slab's free faces can set its gap. The melt's height is fixed by an assumed volume for each oxide, which the added thickness mostly repeats.", "note": "This is one small glass. Its step scatters from glass to glass by 0.6 to 1.2 V, depending on the layer, so only the mean of many is a prediction. A state's shares are as our DFT code divides it among the atoms, and another division would give other shares.", "caution": "Some of these results are doubtful; see the notes after them.", "zero_of_the_shifts": "The blank only adds HfO₂ to HfO₂, which should shift nothing, yet its vacuum step lies 0.41 ± 0.05 V from that of the stack with no layer, for an unknown cause. So the zero of these shifts is unsure by about that much, and those from the blank were mostly more negative than the measured ones.", "threshold_shift_of_all_cells_V": {"mean": -0.715, "standard_error": 0.075, "cells": 128, "mean_from_the_stack_with_no_layer": -0.305}, "r2SCAN": {"vacuum_step_hafnia_less_silica_eV": -2.184, "slab_gap_eV": 3.438, "highest_filled_state_shares": {"Si": 0.03, "O": 0.95, "Hf": 0.0, "Ho": 0.02}, "lowest_empty_state_shares": {"Si": 0.0, "O": 0.44, "Hf": 0.55, "Ho": 0.01}, "threshold_shift_V": 0.069, "largest_force_left_eV_per_angstrom": 0.088, "dopants": {"Ho": {"effective_coordination_number": 4.91, "oxygen_bond_angstrom": 2.246, "share_of_its_oxygens_on_Si": 0.45, "share_of_its_oxygens_on_Hf": 0.45}}, "Si_O_Si_bridges": 38, "oxygens_on_one_Si": 20, "O_O_bonds": 0}, "structure_from_the_learned_potentials": {"cell_angstrom": [10.5, 10.5, 31.0], "elements": "Si O Si O Si O Si Si O O O Si O Si O O O Si O O O O Si O Si O O O O Si O O O O O O Si Si Si Si Si O O O O O Si O O O O O O O O O Si O O O Si Si O O O Si O Si O O Si Si O O Hf Hf O O Hf O Hf O O O O Hf Hf O Hf O Hf O O Hf O O O O O Hf O Hf O O O O Hf O O O O Hf O O Hf O O Hf Hf O O Hf O Hf Hf O Hf O O O Hf O O O Hf O O O O O O Hf Hf O Ho O O O O Ho O O O Ho O O Ho Ho Ho Ho Ho O O Ho O Ho O O O Ho O Ho O O", "tags": "010100001111110111111101100110010010111010000111100000100001010011010010121221122121122112221112211121211111221211112211122212121221221222121222111111111111111111111111111111", "positions_angstrom": [[3.743, 9.258, 7.515], [4.815, 2.822, 11.468], [0.996, 9.025, 6.674], [3.032, 1.184, 10.505], [5.669, 6.847, 7.681], [3.729, 0.395, 7.728], [1.188, 6.043, 6.354], [9.689, 3.949, 6.123], [0.633, 10.316, 10.518], [0.968, 7.237, 17.684], [7.336, 6.402, 13.787], [8.697, 1.477, 9.636], [2.918, 6.398, 10.451], [2.007, 5.053, 10.771], [6.398, 7.084, 9.106], [5.497, 7.9, 12.528], [5.52, 5.271, 12.253], [6.437, 6.621, 12.447], [0.451, 4.906, 10.214], [8.564, 0.385, 10.857], [7.023, 3.172, 12.84], [1.914, 0.522, 12.836], [3.985, 4.706, 6.476], [9.129, 1.302, 13.321], [2.033, 0.129, 11.295], [5.349, 4.508, 5.55], [6.988, 3.467, 7.383], [8.975, 2.864, 10.393], [4.785, 0.132, 14.699], [10.188, 5.199, 8.788], [9.614, 4.097, 7.75], [8.914, 9.188, 12.985], [8.946, 6.193, 9.073], [3.477, 3.138, 6.714], [1.942, 4.92, 12.361], [4.702, 2.614, 8.796], [5.509, 3.697, 12.661], [0.012, 8.99, 9.725], [3.839, 2.601, 10.209], [4.295, 1.884, 7.411], [8.356, 0.103, 12.46], [2.595, 9.152, 6.366], [4.532, 5.652, 7.726], [8.241, 4.316, 5.417], [0.747, 9.041, 8.284], [2.786, 3.812, 10.09], [1.109, 4.704, 13.768], [8.918, 8.573, 9.703], [0.911, 7.82, 10.417], [8.18, 1.117, 6.379], [0.695, 7.567, 6.007], [9.844, 1.242, 8.388], [0.072, 10.287, 6.185], [0.232, 5.026, 5.536], [2.93, 9.17, 11.333], [2.716, 5.594, 5.95], [6.854, 4.629, 6.232], [5.634, 1.477, 6.599], [7.288, 1.22, 8.79], [6.755, 0.282, 12.819], [9.772, 1.103, 6.737], [9.009, 3.323, 16.574], [5.046, 8.304, 7.178], [3.22, 8.6, 8.908], [7.617, 6.775, 11.297], [7.934, 7.211, 9.775], [6.85, 6.189, 6.742], [2.538, 7.951, 10.235], [0.929, 5.877, 7.965], [10.278, 2.436, 5.939], [1.294, 8.55, 16.686], [7.044, 1.832, 7.294], [0.363, 10.326, 20.387], [3.062, 3.132, 23.57], [0.173, 3.187, 21.182], [1.813, 6.624, 25.156], [5.916, 4.879, 25.58], [0.705, 6.444, 20.171], [0.724, 8.449, 19.56], [0.667, 4.875, 25.583], [1.814, 3.126, 25.156], [3.233, 10.068, 20.061], [8.312, 3.126, 23.571], [6.002, 3.204, 20.477], [9.836, 4.911, 21.994], [9.725, 8.374, 24.052], [7.064, 3.127, 25.157], [7.227, 5.79, 21.172], [2.153, 10.392, 21.612], [0.669, 8.375, 25.577], [4.476, 8.378, 24.052], [5.591, 10.128, 23.767], [4.351, 5.226, 21.88], [7.306, 4.567, 19.444], [9.261, 8.31, 19.534], [0.669, 1.377, 25.579], [8.31, 6.63, 23.57], [6.983, 0.554, 21.355], [7.859, 3.305, 17.836], [5.21, 10.078, 20.741], [3.11, 4.88, 25.528], [5.491, 6.832, 20.804], [0.339, 6.623, 23.767], [1.728, 1.861, 21.388], [4.595, 8.386, 21.919], [0.487, 3.268, 19.208], [8.833, 10.105, 20.9], [9.388, 8.388, 21.958], [0.341, 3.127, 23.766], [3.06, 10.126, 23.569], [5.424, 0.391, 18.902], [9.726, 4.875, 24.053], [8.997, 5.609, 19.226], [10.264, 5.638, 13.677], [6.862, 1.399, 18.009], [8.322, 0.276, 19.033], [8.361, 1.38, 25.528], [1.812, 10.125, 25.154], [9.112, 6.554, 21.077], [9.445, 1.443, 21.936], [4.336, 1.157, 21.928], [9.726, 1.377, 24.053], [5.918, 1.377, 25.582], [7.062, 6.628, 25.155], [7.377, 2.441, 21.768], [3.111, 8.377, 25.527], [2.438, 6.407, 21.491], [3.11, 1.378, 25.522], [6.522, 8.526, 20.189], [8.358, 4.878, 25.525], [4.476, 4.878, 24.053], [1.677, 8.356, 21.483], [8.361, 8.377, 25.528], [8.31, 10.128, 23.571], [0.656, 5.202, 18.334], [5.59, 3.127, 23.768], [3.061, 6.627, 23.57], [5.919, 8.38, 25.579], [7.098, 0.139, 16.558], [0.337, 10.126, 23.767], [3.573, 6.849, 19.916], [4.478, 1.377, 24.051], [7.064, 10.127, 25.157], [5.59, 6.629, 23.765], [0.641, 1.165, 14.492], [8.144, 7.3, 16.28], [2.524, 4.806, 17.869], [8.009, 3.561, 15.325], [4.866, 3.274, 14.102], [3.629, 3.172, 21.253], [1.852, 4.472, 21.34], [4.924, 5.362, 16.268], [5.37, 2.133, 16.746], [9.314, 7.573, 14.342], [5.884, 5.915, 18.944], [9.782, 1.893, 16.496], [6.474, 1.67, 14.687], [0.756, 1.357, 18.033], [4.799, 9.832, 12.768], [3.584, 3.616, 16.033], [3.994, 6.716, 17.647], [0.381, 8.848, 15.407], [2.893, 8.521, 16.493], [9.098, 3.452, 12.459], [5.407, 8.394, 17.382], [6.943, 5.569, 15.717], [2.141, 1.537, 16.395], [10.014, 4.549, 16.828], [0.978, 9.677, 17.874], [4.385, 10.242, 16.755], [8.58, 3.23, 20.498], [7.475, 8.682, 17.867], [2.111, 4.786, 14.99], [0.494, 3.162, 13.671]]}, "structure_after_r2SCAN": {"cell_angstrom": [10.5, 10.5, 31.0], "elements": "Si O Si O Si O Si Si O O O Si O Si O O O Si O O O O Si O Si O O O O Si O O O O O O Si Si Si Si Si O O O O O Si O O O O O O O O O Si O O O Si Si O O O Si O Si O O Si Si O O Hf Hf O O Hf O Hf O O O O Hf Hf O Hf O Hf O O Hf O O O O O Hf O Hf O O O O Hf O O O O Hf O O Hf O O Hf Hf O O Hf O Hf Hf O Hf O O O Hf O O O Hf O O O O O O Hf Hf O Ho O O O O Ho O O O Ho O O Ho Ho Ho Ho Ho O O Ho O Ho O O O Ho O Ho O O", "tags": "010100001111110111111101100110010010111010000111100000100001010011010010121221122121122112221112211121211111221211112211122212121221221222121222111111111111111111111111111111", "positions_angstrom": [[3.743, 9.258, 7.515], [4.675, 2.898, 11.406], [0.996, 9.025, 6.674], [3.042, 1.14, 10.41], [5.669, 6.847, 7.681], [3.729, 0.395, 7.728], [1.188, 6.043, 6.354], [9.689, 3.949, 6.123], [0.666, 10.3, 10.514], [1.318, 7.383, 17.175], [7.472, 6.33, 13.668], [8.71, 1.523, 9.606], [2.912, 6.364, 10.352], [2.019, 5.011, 10.664], [6.398, 7.084, 9.106], [5.538, 7.884, 12.615], [5.586, 5.307, 12.102], [6.494, 6.63, 12.406], [0.431, 4.925, 10.22], [8.65, 0.385, 10.763], [7.014, 3.11, 12.532], [2.033, 0.526, 12.773], [3.985, 4.706, 6.476], [9.101, 1.317, 13.239], [2.086, 0.097, 11.24], [5.349, 4.508, 5.55], [6.988, 3.467, 7.383], [8.985, 2.901, 10.368], [4.912, 0.261, 14.547], [10.188, 5.199, 8.788], [9.614, 4.097, 7.75], [9.004, 9.189, 12.801], [8.946, 6.193, 9.073], [3.477, 3.138, 6.714], [2.106, 4.809, 12.242], [4.702, 2.614, 8.796], [5.533, 3.737, 12.487], [0.013, 8.992, 9.719], [3.769, 2.595, 10.136], [4.295, 1.884, 7.411], [8.406, 0.098, 12.338], [2.595, 9.152, 6.366], [4.532, 5.652, 7.726], [8.241, 4.316, 5.417], [0.747, 9.041, 8.284], [2.68, 3.754, 9.895], [1.21, 4.695, 13.608], [8.921, 8.593, 9.634], [0.901, 7.808, 10.407], [8.18, 1.117, 6.379], [0.695, 7.567, 6.007], [9.844, 1.242, 8.388], [0.072, 10.287, 6.185], [0.232, 5.026, 5.536], [2.952, 9.12, 11.316], [2.716, 5.594, 5.95], [6.854, 4.629, 6.232], [5.634, 1.477, 6.599], [7.288, 1.22, 8.79], [6.786, 0.207, 12.625], [9.772, 1.103, 6.737], [9.272, 3.548, 16.043], [5.046, 8.304, 7.178], [3.22, 8.6, 8.908], [7.648, 6.875, 11.266], [7.944, 7.242, 9.734], [6.85, 6.189, 6.742], [2.527, 7.921, 10.208], [0.929, 5.877, 7.965], [10.278, 2.436, 5.939], [1.571, 8.695, 16.161], [7.044, 1.832, 7.294], [0.792, 10.577, 19.799], [3.465, 3.41, 22.977], [0.538, 3.442, 20.67], [2.216, 6.902, 24.564], [6.319, 5.156, 24.988], [1.033, 6.672, 19.66], [1.035, 8.638, 19.016], [1.07, 5.152, 24.99], [2.217, 3.404, 24.564], [3.707, 10.413, 19.429], [8.714, 3.403, 22.978], [6.316, 3.465, 19.97], [10.171, 5.176, 21.423], [10.128, 8.652, 23.46], [7.466, 3.404, 24.564], [7.544, 6.05, 20.64], [2.587, 10.647, 20.982], [1.072, 8.652, 24.984], [4.879, 8.656, 23.459], [5.994, 10.406, 23.174], [4.718, 5.497, 21.294], [7.642, 4.814, 18.946], [9.574, 8.564, 18.986], [1.072, 1.654, 24.987], [8.713, 6.907, 22.977], [7.404, 0.812, 20.795], [8.04, 3.683, 17.24], [5.653, 10.324, 20.238], [3.513, 5.157, 24.936], [5.838, 7.085, 20.178], [0.742, 6.9, 23.174], [2.127, 2.114, 20.795], [4.962, 8.648, 21.334], [0.756, 3.475, 18.712], [9.25, 10.382, 20.357], [9.862, 8.658, 21.379], [0.744, 3.404, 23.173], [3.463, 10.403, 22.976], [6.044, 0.438, 18.393], [10.129, 5.152, 23.461], [9.343, 5.826, 18.723], [10.389, 5.644, 13.422], [7.304, 1.608, 17.456], [8.92, 0.667, 18.519], [8.764, 1.658, 24.935], [2.215, 10.402, 24.561], [9.428, 6.827, 20.534], [9.866, 1.699, 21.369], [4.759, 1.445, 21.353], [10.129, 1.655, 23.46], [6.321, 1.654, 24.989], [7.465, 6.905, 24.563], [7.687, 2.705, 21.227], [3.514, 8.654, 24.934], [2.798, 6.655, 20.922], [3.513, 1.656, 24.929], [6.962, 8.746, 19.704], [8.76, 5.155, 24.932], [4.879, 5.155, 23.46], [2.112, 8.631, 20.867], [8.764, 8.655, 24.936], [8.713, 10.406, 22.978], [0.951, 5.38, 17.823], [5.993, 3.405, 23.175], [3.464, 6.905, 22.977], [6.322, 8.657, 24.986], [7.525, 0.322, 16.055], [0.74, 10.403, 23.174], [3.915, 7.091, 19.342], [4.881, 1.654, 23.458], [7.467, 10.404, 24.565], [5.992, 6.906, 23.172], [0.707, 1.171, 14.323], [8.321, 7.429, 15.988], [2.849, 4.962, 17.564], [8.289, 3.722, 14.777], [4.965, 3.31, 13.945], [3.979, 3.443, 20.678], [2.205, 4.721, 20.818], [5.087, 5.476, 15.855], [5.625, 2.231, 16.458], [9.442, 7.564, 14.072], [6.271, 6.168, 18.332], [9.891, 2.067, 16.185], [6.604, 1.694, 14.331], [0.792, 1.453, 17.744], [4.825, 9.8, 12.71], [3.748, 3.705, 15.76], [4.18, 6.923, 17.09], [0.562, 8.936, 14.954], [3.158, 8.684, 15.922], [9.11, 3.529, 12.441], [5.572, 8.622, 17.02], [7.144, 5.618, 15.626], [2.248, 1.676, 16.135], [10.279, 4.754, 16.323], [1.297, 9.825, 17.344], [4.482, 10.481, 16.578], [8.894, 3.48, 19.976], [7.649, 8.912, 17.384], [2.201, 4.872, 14.837], [0.555, 3.168, 13.575]]}, "notes_on_the_results": {"known_limit": "Where our DFT code holds a lanthanide's 4f shell in the core, it uses pslibrary's PAW files with an added f projector. That projector was set by agreement with VASP, so a repeat in VASP isn't wholly independent. "}, "run_times": ["melt and quench of 2 cells with the learned potential PET-MAD, 64 runs (174 atoms): 2,765 to 5,926 s each on 4 vCPUs (AMD EPYC, Intel Xeon).", "r²SCAN relaxation in our DFT code, 128 runs (174 atoms): 174 to 1,104 s each on 16 vCPUs (AMD EPYC, Intel Xeon).", "HSE06 single point in our DFT code, 4 runs (174 atoms): 585 to 1,023 s each on 16 vCPUs (AMD EPYC, Intel Xeon)."]}